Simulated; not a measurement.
{"formula": "Co2TiAl", "space_group": "Fm-3m", "property": "relaxed structure and ground state", "method": {"name": "optB88-vdW", "program": "VASP 6.6.1", "in_general": "The crystal is relaxed with density functional theory in VASP, a plane-wave PAW code, using optB88-vdW, a nonlocal van der Waals functional, with spin. DFT starts from a learned potential's guess (PET-MAD or PET-OMat) where that lies near the starting structure, and from the starting structure too where the guess goes far. A few collinear magnetic orders are tried wherever a moment survives, and the relaxation keeps the starting symmetry unless such an order lowers it. All this is at 0 K, for perfectly ordered crystals, without zero-point energy, spin–orbit coupling or a Hubbard U. VASP gives the energies, forces and stresses, and our own optimiser moves the atoms and the cell, with the stress corrected for the finite cutoff.", "caveats": ["This functional's exchange is a GGA's, which makes a magnetic insulator's gap far too narrow, or closes it. In our test rev-vdW-DF2 gave NiCl₂ 1.0 eV, where HSE06 gave 4.2."]}, "notes": ["This functional's exchange is a GGA's, which makes a magnetic insulator's gap far too narrow, or closes it. In our test rev-vdW-DF2 gave NiCl₂ 1.0 eV, where HSE06 gave 4.2."], "structure": {"cell": {"a": 5.815}, "sites": [["Co", "8c", 0.25, 0.25, 0.25], ["Ti", "4a", 0, 0, 0], ["Al", "4b", 0.5, 0.5, 0.5]], "relaxed_in": "optB88-vdW", "starting_structure": "a calculated one from the Materials Project", "before_relaxation": {"space_group": "Fm-3m", "cell": {"a": 5.799}, "sites": [["Co", "8c", 0.25, 0.25, 0.25], ["Ti", "4a", 0, 0, 0], ["Al", "4b", 0.5, 0.5, 0.5]]}}, "values": {"volume_Å3_per_atom": 12.29, "density_g_per_cm3": 6.51, "formation_energy_eV_per_atom": -0.643, "band_gap_eV": 0.0, "magnetic_order": "ferromagnetic", "net_spin_moment_μB_per_formula_unit": 1.0, "largest_atomic_spin_moment_μB": 0.6}, "notes_on_the_results": {"notes": ["Relaxed Co₂TiAl: space group Fm-3m, 4 atoms in the primitive cell, 12.29 Å³ per atom, 6.51 g/cm³", "Neighbours: Co has 4 Ti at 2.52 Å, 4 Al at 2.52 Å and 6 Co at 2.91 Å. Ti has 8 Co at 2.52 Å and 6 Al at 2.91 Å. Al has 8 Co at 2.52 Å and 6 Ti at 2.91 Å.", "Formation energy: −0.643 eV per atom, from ferromagnetic hcp Co (space group P6_3/mmc), hcp Ti (space group P6_3/mmc) and fcc Al (space group Fm-3m).", "Magnetism: ferromagnetic, with a net moment of 1.00 μB per formula unit (μ₀M = 0.236 T). The moments within atomic spheres, whose radii are about 0.4 of each atom's shortest bond and so grow with it, are Co 0.60, Ti −0.10 μB.", "This is the lowest state found from eight collinear starts. On the structure relaxed from parallel spins, rougher runs with fewer k-points give the states these energies in meV per Co, by the share of Co–Co pairs that are opposed: parallel, 0; 1/3 at 2.91 Å, +12.3; 1/6 at 2.91 Å, +14.9; 2/3 at 2.91 Å (0.3 μB on Co), +28. With each relaxed and with the full k-points, the best other state lies 11.1 meV per Co higher. The list leaves out the state without moments, which lies at +32.", "Band gap (optB88-vdW): none, so it is a metal. The density of states at the Fermi level, averaged over about 0.1 eV, is 0.37 per eV per atom. Its spin polarisation is 94%, in favour of the majority spin. It is a half-metal: the minority spin has a gap of 0.39 eV, with the Fermi level 0.30 eV above the gap's lower edge. But the average reaches an edge of that gap, so the polarisation isn't a half-metal's 100% in the other spin, and the crystal may only be near one."]}, "run_times": {"this_calculation": ["VASP, optB88-vdW single point, 9 runs: from 26 s (4 atoms, 5×5×5 k-mesh, spin-polarised, light settings) to 4.2 min (8 atoms, 1,372 k-points, spin-polarised) on 16 vCPUs, summing to 12 min.", "VASP, optB88-vdW single point (16 atoms, 128 k-points, spin-polarised, light settings): 4.2 min on 32 vCPUs (AMD EPYC).", "The learned potential PET-OMat, finite-difference Hessian to precondition DFT's relaxation, 3 runs: from 9 s to 10 s (both of those: 4 atoms) on 4 vCPUs (Intel Xeon), summing to 28 s.", "VASP, optB88-vdW relaxation, 4 runs (spin-polarised): from 2.0 min (4 atoms, 7×7×7 k-mesh, 3 steps) to 26 min (8 atoms, 1,372 k-points, 7 steps) on 16 vCPUs, summing to 35 min.", "VASP, optB88-vdW single point with band energies (4 atoms, 14×14×14 k-mesh, bands at 107 k-points, spin-polarised): 1.7 min on 16 vCPUs (Intel Xeon).", "Together these used 15 vCPU-hours."]}}